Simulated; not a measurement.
{"formula": "C10H18O4Sn2", "space_group": "P-1", "property": "surface energy and band edges", "of": {"face": "(1 0 0)", "termination": "H (out of H3C2O2), with H2C (out of H3C) at 1.04 Å, H at 1.35 Å, C at 2.06 Å, Sn at 2.28 Å, 2 H at 2.49 Å, H (out of H3C) at 2.59 Å, H4O at 2.94 Å, C at 3.33 Å, H3C at 3.49 Å, H2C2O2 (out of H3C2O2) at 3.88 Å and C at 4.10 Å beneath it as cut"}, "method": {"name": "r²SCAN+rVV10 on a slab, with HSE06 for the band edges that are marked so", "program": "dft", "known_error": "In our tests on ten faces, ionisation energies were on average 0.4 eV off in HSE06 and 0.8 in r²SCAN, and up to 1.1 and 1.7 too low (MgO), and seven faces' affinities 0.3 and 0.4 eV off on average, and up to 0.9 and 1.2; the surface energy is untested."}, "notes": ["The band edges are the crystal's own, and leave out the face's states in the gap.", "Layers, chains or molecules can stay where the learned potential left them, with forces under the limit, so the outer atoms' moves are unsure.", "The cut isn't flat, but goes round some atoms.", "The cut breaks 1.9 Sn–O (2.29 Å) bonds per nm², for the two new faces together.", "The slab is bare and stoichiometric. A learned potential (PET-OMat) chose its cut and starting positions, from which r²SCAN+rVV10 relaxed it, with its middle held. A reconstruction may have been missed.", "The values leave out spin–orbit coupling.", "The remaining notes are on the crystal's structure and ground state.", "The gap in r²SCAN+rVV10 is typically 20 to 30% too narrow, by our tests."], "caution": "Some of these results are doubtful; see the notes after them.", "structure": {"cell": {"a": 6.52, "b": 10.048, "c": 10.996, "alpha": 105.17, "beta": 102.02, "gamma": 90.57}, "sites": [["Sn", "2i", 0.0693, 0.2432, 0.2646], ["Sn", "2i", 0.4358, 0.2569, 0.7883], ["H", "2i", 0.0771, -0.0286, 0.156], ["H", "2i", 0.0533, 0.3545, 0.7195], ["H", "2i", 0.1746, 0.0647, 0.0603], ["H", "2i", 0.1841, 0.4968, 0.4266], ["H", "2i", 0.2054, 0.8192, 0.2887], ["H", "2i", 0.2351, 0.4094, 0.6396], ["H", "2i", 0.2523, 0.7526, 0.6163], ["H", "2i", 0.244, 0.4939, 0.8046], ["H", "2i", 0.3273, 0.471, 0.3017], ["H", "2i", 0.339, 0.0476, 0.2058], ["H", "2i", 0.3344, 0.8536, 0.7787], ["H", "2i", 0.3275, 0.6703, 0.7421], ["H", "2i", 0.3881, 0.2756, 0.0309], ["H", "2i", 0.3784, 0.7642, 0.4121], ["H", "2i", 0.4024, 0.3922, 0.4307], ["H", "2i", 0.3632, 0.7866, 0.9887], ["H", "2i", 0.4052, 0.0999, 0.9466], ["H", "2i", 0.418, 0.9326, 0.393], ["C", "2i", 0.0106, 0.5858, 0.9649], ["C", "2i", 0.0737, 0.0779, 0.4753], ["C", "2i", 0.0899, 0.033, 0.593], ["C", "2i", 0.1504, 0.5262, 0.0571], ["C", "2i", 0.1787, 0.0592, 0.1582], ["C", "2i", 0.2138, 0.3953, 0.7313], ["C", "2i", 0.2707, 0.4234, 0.3678], ["C", "2i", 0.2507, 0.7577, 0.7165], ["C", "2i", 0.3673, 0.8251, 0.3424], ["C", "2i", 0.4703, 0.2056, 0.9666], ["O", "2i", 0.0262, 0.6898, 0.924], ["O", "2i", 0.1662, 0.1728, 0.4488], ["O", "2i", 0.196, 0.0721, 0.7065], ["O", "2i", 0.3323, 0.5529, 0.1261]], "relaxed_in": "r²SCAN+rVV10", "starting_structure": "a calculated one from the Materials Cloud three-dimensional crystals database, as copied in the data set Massive Atomic Diversity", "slab": {"atoms": 204, "thickness_A": 19.1, "surface_cell": {"a": 10.05, "b": 11.0, "gamma": 105.2}}}, "values": {"surface_energy_J_per_m2": 0.21, "ionisation_energy_eV": 5.12, "electron_affinity_eV": 1.81, "ionisation_energy_hse06_eV": 5.88, "electron_affinity_hse06_eV": 1.42, "gap_at_face_eV": 2.51, "filled_surface_states_above_valence_top_eV": 0.43, "empty_surface_states_below_conduction_bottom_eV": 0.37, "tensile_surface_stress_averaged_over_directions_N_per_m": 0.0, "outer_atoms_move_out_from_slab_middle_A": {"H": -0.12}}, "ground_state": {"method": "r²SCAN+rVV10", "program": "dft", "energy_above_hull_meV_per_atom": 236, "magnetic_order": "none"}, "notes_on_the_results": {"notes": ["Relaxing moves H atoms by up to 1.5 Å, so the values are of a face that has rearranged, and may no longer end as it was cut.", "The gap at the face isn't converged with thickness: a thinner slab's is at most 2.05 eV.", "The remaining notes are on the crystal's structure and ground state.", "The crystal's relaxation moved far from the starting structure."]}, "run_times": {"this_property": ["The learned potential PET-OMat, first guess at the structure, which DFT may not use (68 atoms): 43 s on 4 vCPUs (AMD EPYC).", "The learned potential PET-OMat, screening and relaxations of candidate slabs, 6 runs: from 10 s (at most 128 atoms) to 21 min (at most 200 atoms, 7 faces) on 16 vCPUs (AMD EPYC), summing to 46 min.", "r²SCAN+rVV10 relaxation in a fixed cell, 6 runs (cell with vacuum): from 1.9 min (136 atoms, 6 k-points, 12 steps) to 5.5 min (136 atoms, 3 k-points, 22 steps) on 16 vCPUs (Intel Xeon), summing to 22 min.", "r²SCAN+rVV10 single point, 12 runs: from 13 s (68 atoms, 16 k-points) to 1.7 min (204 atoms, 8 k-points, cell with vacuum) on 16 vCPUs, summing to 9.8 min.", "r²SCAN+rVV10 single point with band energies, 5 runs: from 11 s (68 atoms, 12 k-points, bands at 1 k-point) to 3.5 min (204 atoms, 8 k-points, bands at 17 k-points, cell with vacuum) on 16 vCPUs (Intel Xeon), summing to 9.1 min.", "HSE06 single point with band energies (68 atoms, 12 k-points, bands at 4 k-points): 58 s on 32 vCPUs (Intel Xeon).", "HSE06 single point, 3 runs (136 atoms, cell with vacuum): from 69 s (2 k-points) to 3.5 min (4 k-points) on 16 vCPUs (Intel Xeon), summing to 6.8 min.", "Together these used 26 vCPU-hours.", "These runs were for 3 cuts of its faces together."]}}